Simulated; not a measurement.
{"formula": "MgRh2Cu", "space_group": "P4/mmm", "property": "optical response and colour of a metal", "method": {"name": "r²SCAN", "program": "dft", "known_error": "In our tests on 21 metals, its reflectance near 633 nm missed the measured one by 4 percentage points in the median, but by 19 to 28 in copper, TiN and AuAl₂, and in an earlier test by 38 in VN."}, "notes": ["The spectrum is that of independent particles, without local fields or spin–orbit coupling. The free electrons' damping isn't calculated, but taken as 0.1 eV. The transitions between bands are smeared by 0.1 eV, and their lifetimes, which would smooth peaks and dips, are left out.", "A reflectance is a flat surface's at normal incidence, and the colour is that of its mirror reflection in daylight. They and ε are means over polarisations. The film is free-standing and has that mean ε, and the sunlight is AM1.5G. The sphere is far smaller than the wavelength, and a value for a range is a mean over photon energy. The dip is the lowest clear local minimum from 390 to 750 nm, and its place is only rough.", "r²SCAN puts the filled d bands of Cu too high, so any transitions from them begin too low, in a true metal by some tenths of an eV. These are the figures of the magnetic order that is given, and can change much with that order. The plasma energy and colour can be far off if the moments are false.", "The lowest plasmon is taken as the first energy at which ε₁ rises through zero with an ε₂ under 2, or under 5 if that zero is sharp. The strongest peak of energy loss can lie far higher. Over 8 eV ε₁ often grazes zero, so the plasmon can be many eV wide, and another zero could have counted. Its energy hasn't been tested against measurement."], "caution": "The crystal's structure or ground state is in some doubt; see the notes after the results.", "values": {"unscreened_plasma_energy_of_free_electrons_eV": 5.88, "polarisation_of_plasmon_and_onset": "none, as they are those of the mean ε", "lowest_plasmon_eV": 15.83, "interband_onset_eV": null, "reflectance_percent": {"450 nm": 56, "550 nm": 55, "633 nm": 61, "650 nm": 63}, "permittivity_at_633_nm": {"ε1": -7.7, "ε2": 14}, "dip_in_reflectance": {"wavelength_nm": 540, "reflectance_percent": 55}, "interband_ε2": {"0.5 eV": 99, "0.75 eV": 49, "1 eV": 36, "1.25 eV": 25, "1.5 eV": 19, "2 eV": 14, "3 eV": 13, "5 eV": 5.3}, "plasmonic_quality_−ε1/ε2_at_633_nm": 0.53, "colour_CIELAB": {"L*": 80, "a*": 3, "b*": 1, "C*": 3}, "sunlight_absorbed_by_an_opaque_piece_percent": 31, "daylight_through_a_10_nm_film_percent": 29, "width_of_hyperbolic_range_eV": 0.0, "absorption_of_a_small_sphere_in_water_um2_per_um3": {"400 to 700 nm": 18, "700 to 1350 nm": 4.1}, "mean_interband_ε2_from_800_to_2500_nm": 40}, "structure": {"cell": {"a": 4.211, "c": 3.062}, "sites": [["Mg", "1a", 0, 0, 0], ["Rh", "2e", 0, 0.5, 0.5], ["Cu", "1c", 0.5, 0.5, 0]], "relaxed_in": "r²SCAN", "starting_structure": "a calculated one from the Alexandria database"}, "ground_state": {"method": "r²SCAN", "program": "dft", "energy_above_hull_meV_per_atom": 80, "magnetic_order": "ferromagnetic"}, "notes_on_the_results": {"notes": ["The free electrons' plasma energy is 5.88 eV (5.8 across c and 6.0 along c). The mean ε₁ first rises through zero at 7.60 eV, but with an ε₂ of 2.4 that is too damped to count as a plasmon. With such a loss a zero counts only if its width is under a fifth of its energy, and this one's width is 4.92 eV. The lowest zero that is sharp, or has little loss, is the plasmon at 15.83 eV.", "The mean ε₂ of the transitions between bands is already over 1 at 0.3 eV, the lowest energy that is looked at, so no onset is given. A clear window, in which it stays under 1 just above the plasmon, is looked for only where the plasmon lies under 5 eV.", "At 633 nm, depending on the polarisation, it reflects 60% across c and 63% along c, a contrast of 3 points.", "The absorption of a small sphere of it in water has no strong, clear peak between 0.5 and 5 eV, but rises to 92 μm² per μm³ by 5 eV. The sphere's plasmon needs ε₁ near −3.5 and a small ε₂.", "The remaining notes are on the crystal's structure and ground state.", "DFT often gives a metal weak moments that the real one lacks, so this one's may not be real.", "The ground state leaves out spin–orbit coupling, which is strong on Rh, and can change or remove the moments, and with them the order and any gap."]}, "run_times": {"this_property": ["r²SCAN single point with independent-particle optics (4 atoms, 3,630 k-points, 1,815-point k-mesh for the optics, 61 bands, k·p interpolation between the k-points, spin-polarised): 78 s on 4 vCPUs (Intel Xeon)."]}}